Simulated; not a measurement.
{"formula": "YPd2Si2", "space_group": "I4/mmm", "property": "Raman spectrum", "method": {"name": "harmonic modes at Γ, from force constants by perturbation theory in r²SCAN", "program": "The DFT code, with our own scripts for the modes and their symmetries", "known_error": "In our tests on 8 metals, half of 23 measured Raman lines were met within 2.1%, but three were 13 to 15% off."}, "notes": ["Only a few kinds of bond are examined in naming a mode's motion, so it may also stretch others.", "The lines' areas aren't calculated.", "The k-points can move a metal's low modes far: in our tests a denser mesh raised one by half in one metal, and made a large imaginary one real in another."], "caution": "Some of these results are doubtful; see the notes after them.", "values": {"lines_allowed_by_symmetry": 4, "strongest_line_cm-1": null, "strongest_line_percent_of_area": null, "strongest_line_efficiency_1e-9_per_cm_per_sr": null, "total_efficiency_1e-9_per_cm_per_sr": null, "lines": [{"frequency_cm-1": 104, "symmetry": "B1g", "kinetic_energy_and_motion": "Pd 100%"}, {"frequency_cm-1": 136, "symmetry": "Eg", "kinetic_energy_and_motion": "Pd 88%"}, {"frequency_cm-1": 301, "symmetry": "Eg", "kinetic_energy_and_motion": "Si 88%; stretches Pd–Si"}, {"frequency_cm-1": 439, "symmetry": "A1g", "kinetic_energy_and_motion": "Si 100%; stretches Si–Si and Pd–Si"}], "optical_modes_by_where_symmetry_allows_them": {"Raman": "A1g + B1g + 2Eg", "infrared": "2A2u + 2Eu"}}, "structure": {"cell": {"a": 4.137, "c": 9.916}, "sites": [["Y", "2a", 0, 0, 0], ["Pd", "4d", 0, 0.5, 0.25], ["Si", "4e", 0, 0, 0.3828]], "relaxed_in": "r²SCAN", "starting_structure": "a calculated one from the Materials Project"}, "ground_state": {"method": "r²SCAN", "program": "dft", "energy_above_hull_meV_per_atom": 0, "magnetic_order": "none"}, "notes_on_the_results": {"notes": ["In r²SCAN the crystal has no gap, so any laser would be in resonance.", "A separate calculation of its harmonic spectrum, by frozen waves, found no imaginary mode at its own wavevectors."]}, "run_times": {"this_property": ["r²SCAN DFPT Γ-point phonons with their ground state (5 atoms, 1,125 k-points): 93 s on 16 vCPUs (AMD EPYC)."]}}